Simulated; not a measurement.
{"fragment": "C2H5", "formula": "C2H5", "covered_by": "F*, 12 in the cell, or 11.8 a nm²", "face": "Ru(0001)", "about": "Part of a network of reactions for the thermal atomic layer deposition of Ru on itself. The slab was cut from the crystal at rev-vdW-DF2's lattice (a = 2.711, c = 4.276 Å), and is 6.4 Å thick, with its lowest 50% of atoms held. In rev-vdW-DF2's tests of this slab with Cl, CO and an adatom, a finer k-mesh than the energies' moved an energy of adsorption by up to 0.01 eV (0.5%), a wider cell (where the site was the same) by 0.01 eV (0.6%), and more held layers by 0.07 eV (3.3%), where the percentages are of those energies' mean size.", "method": "Plane-wave PAW DFT in our DFT code. rev-vdW-DF2 made the structures and vibrations, from starts that learned potentials proposed, and r²SCAN+rVV10, optB88-vdW and RPBE are single points on those structures. optB88-vdW is close kin to rev-vdW-DF2, so their agreement shows little. RPBE has no dispersion, so it binds large fragments too weakly, to the slab and to each other. A star marks what is adsorbed. Energies are electronic, with no zero-point energy unless they say so. PET-MAD ran with D3 dispersion. The slab is Ru64, with its lowest 32 atoms held, in a cell of 1.02 nm² by 22.5 Å, with a dipole correction. Its k-mesh is 2×2 shifted for structures and 3×3 shifted for energies, which are extrapolated from a Gaussian smearing of 0.2 eV. Each energy had a search for lower electronic states. rev-vdW-DF2's also tested for a magnet, and the other methods have spin only where it found one. In a bond or a structure the slab's atoms are marked (s) and the layer's (l), and z is from the slab's highest atom under the layer alone. Atoms count as bonded within 1.22 times the sum of their covalent radii plus 0.1 Å, and hollows of different stacking aren't told apart. Wavenumbers are with the slab held still, so by the reduced mass the stretch of a bond to one of its atoms is too low, by up to about half where that atom is much the lighter. The layer is held still too, so the stretch of a heavy atom's bond to one of its light atoms can be several times too low. The layer's copies are spectators, and whatever the equation names is added to them. Every structure has that same count, which stay whole on the slab but are arranged anew, and its energy is taken against the layer alone, as its own search arranged it, which needn't be the lowest way. What is added can squeeze the spectators into the rest of a small cell, which can cost more than on a wide face at this coverage. Only a metal atom that is added, bare or in a complex, may bond to spectators, and not if one of its ligands is their like. Any other bond to one counts as another species, and so as another step. Whether such a layer would form, or last at a process's temperature, isn't tested here.", "the_layer_alone_in_rev-vdW-DF2": {"copies_by_their_bonds": {"F to 3 Ru": 8, "F to 1 Ru": 4}}, "known_errors": ["Against 9 binding energies of H, O and small molecules on Ru, Rh and Ir, derived from measurements, the mean absolute error was 0.33 eV (29% of the mean size) in rev-vdW-DF2, 0.49 (43%) in r²SCAN+rVV10, 0.33 (29%) in optB88-vdW and 0.29 (25%) in RPBE. In rev-vdW-DF2, all of them were too strong. RPBE's error is mostly that of NH₃ and two alkanes, which it binds too weakly or not at all. In rev-vdW-DF2, 7 differences between them of over 0.2 eV (0.61 on average) were 25% off, and 100% had the right sign. So rev-vdW-DF2 missed our pass mark (0.2 eV and 25%, with differences under 50% off and 85% right in sign). Trends between faces are barely tested. No measured case had a halogen, a precursor or a large ligand, or was on Mo or a compound.", "That check is of clean faces. Among spectators only two values were checked, water's binding among O on Ru and CO's barrier to burning among O on Rh (with 0.44 of a layer, against the measured 0.5), and the mean absolute error was 0.18 eV (20% of the mean size) in rev-vdW-DF2, 0.33 (37%) in r²SCAN+rVV10, 0.18 (21%) in optB88-vdW and 0.27 (30%) in RPBE. These are too few for a pass.", "A lower arrangement may exist. A fragment that is no step's reactant has seldom had such a start.", "Of 161 random states and tops on covered faces, a search twice as long from another seed found one lower by over 0.1 eV for 29 (18%), by 1.12 eV at most, and only a higher one for 25. It found one for 1 of the 2 that had none.", "In 14 random cases with no spin in the narrower cells, VASP's r²SCAN+rVV10 gave the saddles' heights over their two ends within 0.008 eV of this program's on average (1.0% of their mean size), and 0.04 eV at worst."], "search": "The learned potential PET-MAD relaxed 72 starts, and then 32 changes to the lowest. Some were set aside, as it bonded to a spectator (25 starts). Another learned potential relaxed the lowest again. DFT relaxed 5 of the proposed structures.", "reaction": "2 CH4(g) → C2H5* + 1.5 H2(g)", "its_energy_eV": {"covered": {"rev-vdW-DF2": 1.53, "r²SCAN+rVV10": 1.5, "optB88-vdW": 1.59, "RPBE": 2.75, "range": "1.25 eV, 68% of their mean size (0.09 eV without RPBE)", "signs": "agree"}, "clean": {"rev-vdW-DF2": 0.74, "r²SCAN+rVV10": 0.72, "optB88-vdW": 0.82, "RPBE": 1.64}}, "rise_from_the_clean_face_eV": {"rev-vdW-DF2": 0.79, "r²SCAN+rVV10": 0.79, "optB88-vdW": 0.76, "RPBE": 1.11, "range": "0.35 eV, 41% of their mean size (0.03 eV without RPBE)", "signs": "agree"}, "in_rev-vdW-DF2": {"bonded": "C to 3 Ru; H to 1 Ru (×2)", "bonded_on_the_clean_face": "C to 3 Ru; H to 1 Ru (×2)", "bonds_to_the_slab_Å": {"C1–Ru(s)": [2.2, 2.38, 2.46], "H2–Ru(s)": [2.0], "H3–Ru(s)": [1.94]}, "own_bonds_Å": {"C1–H2": 1.15, "C1–H3": 1.15, "C1–C4": 1.53, "C4–H5": 1.1, "C4–H6": 1.1, "C4–H7": 1.1}, "bader_charge_e": 0.04, "bader_charges_e": {"C1": -0.27, "H2": 0.03, "H3": 0.04, "C4": 0.04, "H5": 0.04, "H6": 0.09, "H7": 0.08}, "work_function_eV": {"the_layer_alone": 7.5, "with_it": 6.94}, "wavenumbers_cm-1": "116 172 237 255 302 349 560 934 957 982 1140 1325 1343 1382 1412 1417 2469 2506 2937 3016 3059", "to_the_nearest_spectators_Å": ["H6–F(l) 2.34", "H3–F(l) 2.36", "H3–F(l) 2.41"], "structure_Å": "C1 0.00 0.00 1.76; H2 -0.90 -0.70 1.85; H3 0.90 -0.71 1.80; C4 0.06 0.69 3.12; H5 0.26 -0.08 3.89; H6 0.88 1.42 3.16; H7 -0.89 1.18 3.35; Ru(s) 1.26 -0.78 -0.10; Ru(s) -0.12 1.49 0.15; Ru(s) -1.41 -0.82 -0.08; F(l) 2.84 1.44 1.88; F(l) 3.00 -1.79 1.68; F(l) 0.29 -3.04 1.84"}, "run_times": ["a search for a fragment's layers with the learned potential PET-MAD (88 atoms): 1,569 s on 16 vCPUs (AMD EPYC).", "anneals by molecular dynamics, and relaxations with a learned potential, and not DFT (76 atoms): 120 s on one shared H100.", "relaxations with a learned potential, and not DFT, 2 runs (76 to 83 atoms): 1 to 2 s each on one shared H100.", "rev-vdW-DF2 relaxation of a slab in our DFT code, 10 runs (76 to 83 atoms): 44 to 133 s each on 16 vCPUs (AMD EPYC, Intel Xeon).", "rev-vdW-DF2 single point on a slab in our DFT code, with a search for lower electronic states, 4 runs (76 to 83 atoms): 32 to 377 s each on 16 vCPUs (AMD EPYC, Intel Xeon).", "a search for a fragment's poses with the learned potential PET-MAD (71 atoms): 97 s on 16 vCPUs (AMD EPYC).", "a search for a fragment's poses among spectators with the learned potential PET-MAD (83 atoms): 442 s on 16 vCPUs (Intel Xeon).", "r²SCAN+rVV10 single point on a slab in our DFT code, with a search for lower electronic states, 2 runs (76 to 83 atoms): 122 to 156 s each on 16 vCPUs (AMD EPYC).", "optB88-vdW single point on a slab in our DFT code, with a search for lower electronic states, 2 runs (76 to 83 atoms): 39 to 88 s each on 16 vCPUs (AMD EPYC, Intel Xeon).", "RPBE single point on a slab in our DFT code, with a search for lower electronic states, 2 runs (76 to 83 atoms): 35 to 40 s each on 16 vCPUs (AMD EPYC).", "rev-vdW-DF2 force constants of an adsorbate by finite differences in our DFT code, 2 runs (83 atoms): 339 to 517 s each on 16 vCPUs (AMD EPYC, Intel Xeon)."]}